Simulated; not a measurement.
{"formula": "Li8PtO6", "space_group": "R-3", "property": "phonon spectrum", "method": {"name": "harmonic phonons by finite displacements in r²SCAN", "program": "The DFT code for the forces and phonopy 4.13 for the interpolation, with our own scripts for the force constants and sums", "known_error": "In our tests of r²SCAN on insulators without moments, the highest optical frequency at Γ, without any longitudinal shift, was typically 1.3% from the measured one (91 crystals) and the entropy at 298 K 1.2% (62), with nine in ten within about 6 and 4%, but one soft polar mode was 30% too low."}, "notes": ["The force constants are from frozen waves at 4 distinct wavevectors, on a superlattice that is at least 10 Å across.", "The LO–TO splitting is from Born charges and ε∞ found by perturbation theory with r²SCAN.", "The optical frequencies at Γ are without the shift of the longitudinal modes.", "The sums over the modes are given whether or not the crystal survives to each temperature, and leave out anharmonicity and thermal expansion.", "An instability between the calculated wavevectors could be missed, as could a weak one to a uniform strain.", "The Debye temperature is that of a Debye spectrum with the same mean frequency, and can lie far from the usual one, which rests on the sound waves.", "The dispersion's lines are in the reciprocal axes of the conventional cell, and run from Γ up to the wave that doubles the primitive cell. A point with * is interpolated, which is least sure for the lowest branches, and can make a real mode imaginary. At ζ = 0 the longitudinal modes have their shift for that direction.", "Wavevectors q are in the reciprocal axes of the conventional cell.", "The values leave out spin–orbit coupling.", "The remaining notes are on the crystal's structure and ground state.", "In our tests on compounds of Rh, Ir, Pd, Pt or Au with oxygen or a halogen, the gap in r²SCAN was typically 30 to 50% narrower than HSE06's, which may itself be too wide."], "structure": {"cell": {"a": 5.391, "c": 14.95}, "sites": [["Li", "6c", 0, 0, 0.3424], ["Li", "18f", 0.0172, 0.3158, 0.2158], ["Pt", "3a", 0, 0, 0], ["O", "18f", 0.0122, 0.3168, 0.0803]], "relaxed_in": "r²SCAN", "starting_structure": "a calculated one from the Materials Project"}, "values": {"has_imaginary_modes": false, "highest_frequency_cm-1": 770, "optical_frequencies_at_gamma_cm-1": [198, 198, 217, 242, 242, 251, 293, 293, 295, 295, 334, 339, 339, 382, 388, 395, 395, 398, 398, 422, 422, 424, 462, 464, 480, 480, 529, 529, 533, 539, 564, 564, 573, 576, 576, 616, 616, 625, 626, 656, 664, 664], "highest_longitudinal_frequency_at_gamma_cm-1": 770, "frequencies_at_zone_boundary_cm-1": {"q = (1/2, 0, 1/2)": [89, 117, 151, 166, 197, 214, 225, 235, 241, 263, 283, 309, 321, 322, 326, 347, 355, 356, 388, 390, 404, 408, 413, 436, 439, 471, 473, 491, 496, 520, 526, 531, 541, 546, 563, 573, 580, 607, 613, 614, 636, 663, 665, 689, 742], "q = (0, 0, 3/2)": [113, 113, 148, 168, 168, 185, 241, 241, 243, 243, 271, 284, 322, 322, 351, 352, 352, 379, 379, 413, 413, 418, 449, 449, 450, 483, 492, 492, 502, 502, 506, 544, 552, 552, 577, 596, 596, 619, 619, 622, 622, 638, 638, 675, 680], "q = (0, 1/2, 1)": [119, 131, 149, 159, 207, 208, 215, 237, 263, 269, 280, 287, 308, 326, 334, 335, 336, 368, 375, 398, 402, 406, 429, 444, 460, 461, 479, 488, 495, 501, 505, 529, 541, 548, 550, 585, 606, 607, 629, 632, 635, 649, 661, 672, 739]}, "dispersion_cm-1": {"(ζ, 0, 0)": {"ζ = 0": [0, 0, 0, 198, 198, 217, 242, 251, 260, 293, 293, 295, 319, 333, 339, 341, 382, 388, 395, 395, 398, 405, 422, 422, 424, 462, 464, 480, 480, 529, 529, 533, 539, 564, 564, 573, 576, 615, 616, 625, 626, 656, 664, 664, 770], "ζ = 3/4*": [98, 109, 142, 164, 177, 208, 231, 242, 253, 260, 287, 296, 311, 322, 325, 353, 355, 379, 382, 391, 405, 419, 427, 442, 448, 466, 478, 488, 510, 514, 520, 531, 551, 553, 564, 580, 588, 608, 614, 617, 624, 654, 655, 684, 722], "ζ = 3/2": [119, 131, 149, 159, 207, 208, 215, 237, 263, 269, 280, 287, 308, 326, 334, 335, 336, 368, 375, 398, 402, 406, 429, 444, 460, 461, 479, 488, 495, 501, 505, 529, 541, 548, 550, 585, 606, 607, 629, 632, 635, 649, 661, 672, 739]}, "(ζ, ζ, 0)": {"ζ = 0": [0, 0, 0, 198, 198, 217, 242, 251, 260, 293, 293, 295, 319, 333, 339, 341, 382, 388, 395, 395, 398, 405, 422, 422, 424, 462, 464, 480, 480, 529, 529, 533, 539, 564, 564, 573, 576, 615, 616, 625, 626, 656, 664, 664, 770], "ζ = 1/3*": [106, 131, 143, 169, 190, 202, 233, 238, 254, 269, 280, 299, 300, 306, 328, 351, 361, 367, 377, 390, 394, 404, 426, 443, 461, 465, 473, 480, 504, 512, 515, 521, 539, 547, 562, 573, 604, 606, 617, 620, 637, 654, 664, 689, 737], "ζ = 1/2": [119, 131, 149, 159, 207, 208, 215, 237, 263, 269, 280, 287, 308, 326, 334, 335, 336, 368, 375, 398, 402, 406, 429, 444, 460, 461, 479, 488, 495, 501, 505, 529, 541, 548, 550, 585, 606, 607, 629, 632, 635, 649, 661, 672, 739]}, "(0, 0, ζ)": {"ζ = 0": [0, 0, 0, 198, 198, 217, 242, 242, 284, 293, 293, 295, 295, 339, 339, 340, 388, 395, 395, 397, 398, 398, 422, 422, 424, 462, 480, 480, 529, 529, 533, 539, 558, 564, 564, 576, 576, 613, 616, 616, 625, 656, 664, 664, 704], "ζ = 3/4*": [70, 70, 99, 186, 186, 190, 244, 244, 259, 259, 281, 315, 315, 333, 349, 349, 355, 379, 379, 403, 403, 409, 426, 441, 441, 479, 483, 483, 520, 520, 526, 542, 557, 557, 563, 590, 590, 611, 611, 613, 628, 657, 657, 660, 696], "ζ = 3/2": [113, 113, 148, 168, 168, 185, 241, 241, 243, 243, 271, 284, 322, 322, 351, 352, 352, 379, 379, 413, 413, 418, 449, 449, 450, 483, 492, 492, 502, 502, 506, 544, 552, 552, 577, 596, 596, 619, 619, 622, 622, 638, 638, 675, 680]}}, "density_of_states": {"bin_width_cm-1": 40, "percent_of_modes": [0, 1, 3, 3, 5, 5, 6, 8, 7, 8, 7, 8, 7, 9, 6, 9, 6, 2, 2, 0]}, "mean_frequency_cm-1": 421, "mean_frequency_by_element_cm-1": {"Li": 449, "Pt": 190, "O": 422}, "debye_temperature_of_the_mean_frequency_K": 807, "widest_gap_cm-1": 0, "zero_point_energy_meV_per_atom": 78.3, "vibrational_free_energy_meV_per_atom": {"50 K": 78, "100 K": 78, "200 K": 72, "298 K": 61, "600 K": -7, "1000 K": -152}, "vibrational_entropy_J_per_K_mol_atoms": {"50 K": 0.4, "100 K": 2.2, "200 K": 8.0, "298 K": 14.1, "600 K": 28.5, "1000 K": 40.5}, "isochoric_heat_capacity_J_per_K_mol_atoms": {"50 K": 1.1, "100 K": 4.6, "200 K": 12.7, "298 K": 17.6, "600 K": 22.7, "1000 K": 24.1}, "isochoric_specific_heat_at_298_K_J_per_g_K": 0.763, "mean_on_site_force_constant_N_per_m": {"Li": 92, "Pt": 630, "O": 190}, "rms_displacement_along_one_axis_at_298_K_Å": {"Li": 0.106, "Pt": 0.053, "O": 0.078}, "rms_displacement_along_one_axis_at_0_K_Å": {"Li": 0.08, "Pt": 0.025, "O": 0.055}, "rms_displacement_by_axis_at_298_K_Å": {"Li": {"c": 0.107, "perpendicular to c": 0.106}, "Pt": {"c": 0.054, "perpendicular to c": 0.053}, "O": {"c": 0.08, "perpendicular to c": 0.077}}}, "ground_state": {"method": "r²SCAN", "program": "dft", "energy_above_hull_meV_per_atom": 0, "magnetic_order": "none"}, "notes_on_the_results": {"notes": ["The zone's boundary is listed only where a wave doubles the cell. The softest mode there has 60% of its kinetic energy on Pt, 24% on O and 16% on Li. Li moves furthest.", "The spectrum has no gap wider than 6 cm⁻¹."]}, "run_times": {"this_property": ["r²SCAN single point, 17 runs (15 atoms, 128 k-points): 8 to 17 s each on 4 vCPUs (AMD EPYC), summing to 4.3 min.", "r²SCAN single point, 56 runs (30 atoms, 64 k-points): 6 to 29 s each on 16 vCPUs, summing to 9.6 min.", "r²SCAN DFPT permittivity and Born charges with their ground state (15 atoms, 5×5×5 k-mesh, further k-points of its own for the field's response): 9 s on 16 vCPUs (AMD EPYC).", "phonopy, phonon spectrum and thermal properties from given force constants (15 atoms): 13 s on 4 vCPUs (AMD EPYC).", "phonopy, phonon density of states from given force constants (15 atoms): 6 s on 4 vCPUs (AMD EPYC).", "phonopy, phonon dispersion from given force constants (15 atoms): 2 s on 4 vCPUs (AMD EPYC).", "Together these used 2.9 vCPU-hours."]}}